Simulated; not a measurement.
{"property": "capture of carriers at a defect's level", "host": "monoclinic HfO₂", "formula": "HfO2", "space_group": "P2_1/c", "defect": "an interstitial N next to an interstitial N", "symbol": "N_i–N_i", "level": "(-2/-3)", "series": ["Capture at the levels of N_i–N_i in monoclinic HfO₂", "Capture at the (-2/-3) level of N_i in monoclinic HfO₂, alone and with a neighbouring defect"], "method": "Every value is calculated by DFT, and not measured, in our plane-wave PAW DFT code. Each is under its method's name: the screened hybrid HSE06; DD-r²SCAN, which is r²SCAN with a share of 1/ε∞ = 0.22 of unscreened exact exchange; the middle-range hybrid HISS; or plain r²SCAN, whose gap is too narrow. The cell has 144 sites, on r²SCAN's lattice, with one mean-value k-point and smooth cutoffs centred on 510 eV (HSE06 and HISS) and 540 eV (DD-r²SCAN and r²SCAN). Each charge's start came from a search of many sites, shapes and spins in r²SCAN and HSE06, on an earlier build. HSE06 relaxed those starts. To find two states that a downhill path joins, one charge's structure is then given the other charge and relaxed. Each method relaxed both states at those spins, and followed each along the line through the minima, with closed shells kept unpolarised. Lower electronic states were searched for at both minima's structures, and not at the other points. The points take a looser SCF tolerance than the default, which moved a test's energy by under 0.2 meV. Where the carrier leaves its orbital on the defect, the difference of the two curves is extended as a straight line. Levels have Kumagai and Oba's correction (Phys. Rev. B 89, 195205), and count from that method's own band edges. The ions beyond the cell are added, as a second vibration that a point charge displaces, to the relaxation energies, Huang–Rhys factors, light, barriers and cross-sections. Cross-sections follow Alkauskas, Yan and Van de Walle (Phys. Rev. B 90, 075202), on each method's anharmonic curves. All take HSE06's electron–phonon coupling with the bands within 26 meV of the edge, uncorrected for the cell's charge, and a point charge's Sommerfeld factor at HSE06's harmonic mean mass. That analysis is by our own code. There is no spin–orbit coupling, dispersion term, vibrational entropy or narrowing of the gap by vibrations.", "lab_check": {"result": "This kind missed most of the marks that were set before it was compared with measurements. Only its levels passed. The figures are HSE06's, mostly for Si, Ge and GaN, and no gate oxide or silicon nitride was checked.", "levels": "Passed in HSE06 and DD-r²SCAN, and missed in the other two. 55 of 57 were found, and missed by 0.13 eV on average (10% of the gap), and by up to 0.67. DD-r²SCAN's missed by 0.13, HISS's by 0.18 and r²SCAN's by 0.28. Differences within a host missed by 0.14 eV, which is 90% of their mean size, though those over 0.2 eV had the right sign in 93% of pairs. The only three in oxides (Ga₂O₃ and ZnO) were all about 0.4 eV too shallow (34 to 71% of their depth). HSE06's gaps of GaN and AlN are 8% too narrow, and the other hybrids' 5 to 16% too wide. Oxides' gaps may be further off.", "relaxation_energies": "Missed. 20 were too large by 0.17 eV on average (53% of the measured mean), as an offset and not a factor, and the other hybrids' were larger still. In GaN about 0.07 eV of that comes from how the measured ones are defined. Changes within a host were good to 28%, and those over 0.1 eV had the right sign in 96% of pairs. Ten phonon energies were 37% too low, largely as they leave out the ions beyond the cell.", "light": "Missed. All 16 energies were too low, by 0.45 eV on average (17%; DD-r²SCAN's missed by 12% and HISS's by 11%) and by up to 1.3 in ZnO, though changes over 0.2 eV within a host all had the right sign. Ten widths in GaN were within 11% on average, but their order was unreliable.", "cross_sections": "Missed badly. 30 of 44 got a value. The 16 that release under three times their relaxation energy were off by a median factor of 10, and by up to 10⁵. The other 14 were off by a median factor of about 6,000, and by up to 10¹⁰ or more, nearly all too low, as were all 7 at attractive centres.", "barriers": "Missed. The cross-sections' own had a value for only 11, which missed by 0.02 eV on average, or as much as their size. Of the 16 classical barriers on the curves, 8 were under 0.1 eV, and the rest were 0.12 to 2.3 eV. So a high barrier or a small cross-section here doesn't show that the real capture is slow."}, "known_error": "A random sample, of 69 levels of 25 defects, was repeated in HSE06 in a cell about twice as large, at one k-point. In gaps over 2 eV the levels moved by 0.3% of the gap on average, the relaxation energies by 1.5% of their mean and the barriers by 5% of theirs. In narrower gaps those were 1.3%, 7% and 27%, the last mostly in a few cases. Cross-sections typically moved under twofold, but at worst by over 10⁵ (in Ge). By the later, fuller set of those repeats, about one in nine distances between the minima, and one in seven Huang–Rhys factors, moved by 10% or more. Searching 26 crossings in all coordinates changed their barriers by about 20% of their mean, and lowered 5 by over 0.1 eV. In a small cell, VASP's HSE06 repeated 172 sums of the two relaxation energies to 0.3% of their mean in the wider gaps, and to 0.5% in the narrower. In one more it ended in another electronic state, and was 55% higher. A barrier that rests on an extended curve is rough. Searching 61 defects again, with three times the random moves, found a lower state at 7 of their 183 stable charges (4%).", "definitions": "Q is the mass-weighted distance along the straight line from the higher charge's minimum (x = 0) to the lower's (x = 1). A charge's relaxation energy is its energy at the other's structure above its own minimum. Its phonon energy is from the cell's curvature along Q about that minimum, and its Huang–Rhys factor counts the phonons in its relaxation. A barrier on the curves is the least classical energy at which the two states meet, with the carrier at its band's edge. Tunnelling or a crossing off the line can make a real activation energy far lower, and a repulsive centre's field adds to it. Marcus's is (released − λ)²/4λ, for the mean relaxation energy λ, where the two are within twofold. A capture is inverted if it releases more than the final charge's relaxation energy. Light's energies are vertical ones, between the level and that band's edge. They're given where they lie in the gap and both charges keep the carrier on the defect, and don't show that it glows. A width is at half height, for a Gaussian. It takes one vibration along the line for all those in the cell, and so is narrower than they would give wherever soft and stiff ones both take part. A cross-section is for direct capture by many phonons alone, into one final structure, and is the coefficient over √(3kT/m), with the density-of-states mass. It leaves out capture through excited or hydrogen-like states, other vibrations, Auger capture and light, so a real one can be far larger. The carrier is taken to be in its band, though many oxides trap holes by themselves. A host's atom between the sites, with an empty site beside it, has sometimes just swung aside by about 1 Å, with its bonds whole. A small v is a vacancy.", "notes_with_values_in_HSE06_unless_they_name_another_method": ["In this host HSE06 traps a hole with no defect, about 0.11 eV from its band's edge. So a defect binds one only by as much as its level is deeper than that.", "Some of these results are doubtful; see the notes after them."], "band_gap_eV": {"HSE06": 5.72, "DD-r²SCAN": 6.58, "HISS": 6.58, "r²SCAN": 4.59}, "level_above_valence_band_eV": {"HSE06": 4.32, "DD-r²SCAN": 4.73, "HISS": 4.94, "r²SCAN": 3.5}, "distance_between_the_minima_u½Å": {"HSE06": 3.76, "DD-r²SCAN": 3.8, "HISS": 3.92, "r²SCAN": 3.71}, "longest_move_of_an_atom_Å": {"HSE06": 0.34, "DD-r²SCAN": 0.34, "HISS": 0.35, "r²SCAN": 0.35}, "part_of_each_relaxation_energy_from_ions_beyond_the_cell_eV": 0.28, "states": [{"charge": -2, "net_spin_μB": 0, "structure_in_HSE06": "One O lies between the sites, with 4 Hf at 2.10 to 2.58 Å, 2 N at 2.31 to 2.63 Å and 3 O at 2.40 to 2.57 Å. A 3-fold site of O is empty, 1.67 Å from the N, 1.07 Å from the O and 1.28 Å from the N.", "relaxation_energy_eV": {"HSE06": 1.55, "DD-r²SCAN": 1.62, "HISS": 1.7, "r²SCAN": 1.42}, "phonon_energy_meV": {"HSE06": 27, "DD-r²SCAN": 27, "HISS": 27, "r²SCAN": 26}, "Huang_Rhys_factor": {"HSE06": 50.0, "DD-r²SCAN": 52.0, "HISS": 55.0, "r²SCAN": 47.0}}, {"charge": -3, "net_spin_μB": 1, "structure_in_HSE06": "One N lies between the sites, with 1 N at 1.31 Å, 3 Hf at 2.12 to 2.25 Å and 6 O at 2.36 to 2.70 Å. One O lies between the sites, with 4 Hf at 2.14 to 2.41 Å, 3 O at 2.35 to 2.56 Å and 2 N at 2.36 to 2.59 Å. One N lies between the sites, with 1 N at 1.31 Å, 7 O at 2.24 to 2.84 Å and 4 Hf at 2.26 to 2.40 Å. A 3-fold site of O is empty, 1.57 Å from the N, 1.16 Å from the O and 1.24 Å from the N. Only an atom's twelve nearest neighbours are counted, and others may be as near as the last.", "relaxation_energy_eV": {"HSE06": 1.45, "DD-r²SCAN": 1.5, "HISS": 1.6, "r²SCAN": 1.32}, "phonon_energy_meV": {"HSE06": 30, "DD-r²SCAN": 30, "HISS": 30, "r²SCAN": 29}, "Huang_Rhys_factor": {"HSE06": 43.0, "DD-r²SCAN": 44.0, "HISS": 47.0, "r²SCAN": 40.0}}], "electron_capture": {"reaction": "N_i–N_i(-2) + e⁻ → N_i–N_i(-3)", "centre": "repulsive", "energy_released_eV": {"HSE06": 1.4, "DD-r²SCAN": 1.85, "HISS": 1.63, "r²SCAN": 1.08}, "barrier_on_the_curves_eV": {"HSE06": 0.0, "DD-r²SCAN": 0.03, "HISS": 0.0, "r²SCAN": 0.02}, "Marcus's_barrier_eV": {"HSE06": 0.0, "DD-r²SCAN": 0.01, "HISS": 0.0, "r²SCAN": 0.02}, "emitted_light_eV": {"DD-r²SCAN": 0.35}, "absorbed_light_that_frees_the_carrier_eV": {"HSE06": 2.95, "DD-r²SCAN": 3.47, "HISS": 3.33, "r²SCAN": 2.51}, "direct_multiphonon_cross_section_at_300_K_cm²": {"HSE06": 2.4e-19, "DD-r²SCAN": 1.2e-19, "HISS": 2.6e-19, "r²SCAN": 1.4e-19}, "its_range_among_the_hybrids_in_decades": 0.3, "in_HSE06": {"coupling_eV_per_u½Å": 0.0064, "coupling_taken_at": "N_i–N_i(-3)", "Sommerfeld_factor_at_300_K": 0.00016, "coefficient_at_300_K_cm³_per_s": 2.3e-12, "cross_section_cm²": {"150 K": 2e-20, "450 K": 7e-19}, "its_activation_energy_near_300_K_eV": 0.08}}, "hole_capture": {"reaction": "N_i–N_i(-3) + h⁺ → N_i–N_i(-2)", "centre": "attractive", "energy_released_eV": {"HSE06": 4.32, "DD-r²SCAN": 4.73, "HISS": 4.94, "r²SCAN": 3.5}, "Marcus's_barrier_eV": {"HSE06": 1.32, "DD-r²SCAN": 1.61, "HISS": 1.64, "r²SCAN": 0.83}, "emitted_light_eV": {"HSE06": 2.77, "DD-r²SCAN": 3.11, "HISS": 3.24, "r²SCAN": 2.08}, "its_width_at_0_K_eV": {"HSE06": 0.56, "DD-r²SCAN": 0.57, "HISS": 0.59, "r²SCAN": 0.53}, "absorbed_light_that_frees_the_carrier_eV": {"DD-r²SCAN": 6.23, "HISS": 6.55}, "doubts_on_the_cross_section": "An attractive centre often captures much faster through its hydrogen-like states.", "direct_multiphonon_cross_section_at_300_K_cm²": {"HSE06": "under 1e-24", "DD-r²SCAN": "under 1e-24", "HISS": "under 1e-24", "r²SCAN": 7e-22}, "in_HSE06": {"coupling_eV_per_u½Å": 0.03, "coupling_taken_at": "N_i–N_i(-2)", "Sommerfeld_factor_at_300_K": 45.0}}, "agreement_between_methods": {"the_level_lies": {"in the gap's upper half": "HSE06, DD-r²SCAN, HISS and r²SCAN"}, "the_lower_barrier_on_the_curves_is": {"the electron's": "HSE06, DD-r²SCAN, HISS and r²SCAN"}, "the_electron's_capture_is": {"not inverted": "HSE06 and r²SCAN", "inverted": "DD-r²SCAN and HISS"}, "the_hole's_capture_is": {"inverted": "HSE06, DD-r²SCAN, HISS and r²SCAN"}, "range_of_λ_among_the_hybrids_as_percent_of_its_mean": 10}, "atoms_in_HSE06": {"orbital_that_takes_the_carrier": "By Löwdin's projections at x = 0.5 and one k-point, which can make like atoms differ, it has 32% on N2 (mostly p), 31% on N1 (mostly p) and 9% on Hf2 (mostly d), and 1% on the half of the atoms that is furthest from the defect.", "bonds_and_near_distances_that_change_most_Å_from_-2_to_-3": ["Hf2–N2 2.602 → 2.252", "Hf6–O1 2.578 → 2.410", "O3–Hf2 2.179 → 2.335", "Hf1–N1 2.437 → 2.303", "O9–Hf1 2.327 → 2.455", "Hf2–O8 2.126 → 2.221"], "columns": "atom | place at x = 0, in Å from the defect's middle | move to x = 1, in Å | moments at x = 0 and 1, in μB | Bader charges likewise", "nearest_atoms": ["O1 | -0.63 -1.02 0.84 | 0.00 -0.03 0.14 | 0.00 0.03 | -1.35 -1.35", "N1 | 0.72 0.63 -0.06 | -0.05 0.02 0.03 | 0.00 0.37 | -0.70 -0.89", "N2 | 0.10 0.58 -1.12 | -0.04 -0.29 -0.01 | 0.00 0.28 | -0.58 -0.90", "Hf1 | -1.71 0.77 0.09 | 0.08 -0.05 -0.02 | 0.00 0.02 | 2.69 2.65", "Hf2 | 0.91 -1.77 -0.36 | -0.03 0.10 -0.04 | 0.00 0.09 | 2.74 2.69", "Hf3 | 0.53 0.40 2.23 | 0.01 0.01 -0.01 | 0.00 0.02 | 2.72 2.71", "Hf4 | 1.35 0.46 -2.95 | -0.04 -0.05 0.01 | 0.00 0.01 | 2.73 2.72", "O3 | 0.33 -1.29 -2.40 | 0.11 -0.16 -0.28 | 0.00 0.04 | -1.32 -1.34", "O4 | -0.86 2.65 -0.53 | -0.01 -0.03 -0.03 | 0.00 0.01 | -1.35 -1.36", "Hf5 | 3.08 0.89 0.06 | -0.03 -0.01 0.02 | 0.00 0.00 | 2.74 2.74", "O5 | 2.13 -0.71 1.33 | 0.05 0.01 0.03 | 0.00 0.02 | -1.40 -1.40", "O6 | -0.68 -0.87 3.24 | -0.02 0.08 0.08 | 0.00 0.00 | -1.33 -1.33", "O7 | -0.29 1.65 -3.35 | -0.02 -0.03 0.01 | 0.00 0.01 | -1.35 -1.36", "O8 | 1.64 -3.21 1.03 | 0.00 0.03 0.01 | 0.00 0.01 | -1.41 -1.41", "O9 | -3.45 1.99 1.04 | -0.03 0.02 0.02 | 0.00 0.00 | -1.41 -1.41", "O10 | -0.32 -3.70 -3.31 | -0.07 -0.11 0.05 | 0.00 0.00 | -1.35 -1.35"]}, "curves_in_HSE06": {"columns": "x | Q in u½Å | the cell's energy in eV above its own minimum, of N_i–N_i(-2) | of N_i–N_i(-3). Brackets mark a point that the curve leaves out, as one charge's electrons are changing their state there or before it, and a dash one that wasn't obtained.", "points": ["-1.41 | -5.29 | 2.620 | –", "-1.05 | -3.95 | 1.415 | –", "-0.70 | -2.62 | 0.606 | (2.458)", "-0.34 | -1.26 | 0.140 | 1.848", "0.00 | 0.00 | 0.000 | 1.169", "0.25 | 0.94 | 0.077 | 0.710", "0.50 | 1.88 | 0.311 | 0.336", "0.75 | 2.82 | 0.705 | 0.089", "1.00 | 3.76 | 1.264 | 0.000", "1.32 | 4.96 | 2.225 | 0.159", "1.61 | 6.06 | 3.370 | 0.620", "1.90 | 7.15 | 4.774 | 1.424"]}, "host_crystal": {"primitive_cell_Å": ["5.1136 0.0000 -0.0068", "0.0000 5.1816 0.0000", "-0.8647 0.0000 5.2237"], "supercell_matrix": [[-1, 2, -1], [1, 2, 1], [2, -1, -1]], "nearest_image_Å": 12.4, "means_over_directions_in_r²SCAN": {"optical_permittivity": 4.55, "static_permittivity": 17.6, "mean_longitudinal_optical_phonon_meV": 83}, "masses_of_one_band_and_valley_in_HSE06": {"electron": {"density_of_states": 1.6, "harmonic_mean": 1.3}, "hole": {"density_of_states": 3.1, "harmonic_mean": 2.7}}}, "notes_on_the_results": {"notes_with_values_in_HSE06_unless_they_name_another_method": ["This N_i–N_i(-3) lies 0.05 eV above the lowest that was found at that charge. The level between the two charges' lowest states is at 4.26 eV from the valence band's edge.", "N_i–N_i(-3) is never the lowest charge (a negative U), by at least 0.24 eV: -2 and -4 are equal at 4.02 eV from the valence band's edge.", "When the lowest N_i–N_i(-3) was given a hole, it relaxed to a state 0.57 eV above the lowest N_i–N_i(-2)."]}, "run_times": ["HSE06 relaxation and search for lower electronic states in our DFT code, 4 runs (146 atoms): 32 to 56 s each on one H100.", "HSE06 in our DFT code: both charges' relaxations, the points of both curves, and the searches for lower electronic states (146 atoms): 261 s on one H100.", "HSE06 relaxation of the perfect supercell, and band edges in the primitive cell, in our DFT code (144 atoms): 19 s on one H200.", "HSE06 electron–phonon couplings with the band edges in our DFT code (146 atoms): 154 s on one H100.", "DD-r²SCAN in our DFT code: both charges' relaxations, the points of both curves, and the searches for lower electronic states (146 atoms): 385 s on one H100.", "DD-r²SCAN relaxation of the perfect supercell, and band edges in the primitive cell, in our DFT code (144 atoms): 17 s on one H200.", "HISS in our DFT code: both charges' relaxations, the points of both curves, and the searches for lower electronic states (146 atoms): 351 s on one H100.", "HISS relaxation of the perfect supercell, and band edges in the primitive cell, in our DFT code (144 atoms): 49 s on one H200.", "r²SCAN in our DFT code: both charges' relaxations, the points of both curves, and the searches for lower electronic states (146 atoms): 1,615 s on 32 vCPUs (Intel Xeon 6975P-C).", "r²SCAN relaxation of the perfect supercell, and band edges in the primitive cell, in our DFT code (144 atoms): 20 s on 32 vCPUs (AMD EPYC)."]}